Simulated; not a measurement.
{"formula": "FeSbTe", "space_group": "P2_1/c", "property": "band gap", "method": {"name": "HSE06, without phonons or spin–orbit coupling", "program": "dft", "known_error": "In our tests HSE06 left no gap in two magnets that are measured to have one of about 1 eV or more."}, "notes": ["The calculation keeps the crystal's symmetry, so it could miss a gap that needs orbitals or charges to order, or atoms to pair.", "The remaining notes are on the crystal's structure and ground state.", "A non-collinear magnetic order, of which none was calculated, may be lower.", "r²SCAN can give a metal moments that are too large, or that the real one lacks, and can choose the wrong order."], "values": {"band_gap_eV": 0.0}, "structure": {"cell": {"a": 6.573, "b": 6.41, "c": 6.565, "beta": 112.06}, "sites": [["Fe", "4e", 0.2474, 0.0008, 0.2469], ["Sb", "4e", 0.3581, 0.1459, 0.6417], ["Te", "4e", 0.1496, 0.6373, 0.3484]], "relaxed_in": "r²SCAN", "starting_structure": "a calculated one from the Materials Project"}, "ground_state": {"method": "r²SCAN", "program": "dft", "energy_above_hull_meV_per_atom": 82, "band_gap_eV": 0.0, "band_gap_with_spin_orbit_eV": 0.0, "magnetic_order": "antiferromagnetic"}, "run_times": {"this_property": ["HSE06 single point with band energies, 2 runs (12 atoms, 64 k-points, bands at 9 k-points, spin-polarised): 22 to 67 min each on 16 vCPUs (AMD EPYC).", "PBEsol+U single point, 5 runs (12 atoms, 12 k-points, spin-polarised): 10 to 84 s each on 4 vCPUs, summing to 3.0 min.", "PBEsol+U search for the lowest filling of the orbitals (12 atoms, 12 k-points, spin-polarised, light settings): 2.6 min on 4 vCPUs (Intel Xeon).", "PBEsol+U single point (12 atoms, 12 k-points, spin-polarised): 84 s on 4 vCPUs (AMD EPYC).", "Together these used 24 vCPU-hours."]}}